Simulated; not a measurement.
{"formula": "Tl2PaNp2Se6", "space_group": "C2/m", "property": "band gap", "method": {"name": "HSE06, without phonons or spin–orbit coupling", "program": "dft", "known_error": "We have no test on such magnets, and in our tests on four magnetic dioxides of actinides HSE06 missed the measured gap by 0.3 eV on average."}, "notes": ["Whether the gap is direct is judged in the zone of the magnetic cell, which is twice as large as the crystal's primitive cell and folds its bands.", "Spin–orbit coupling, which is left out, splits a partly filled f shell, and may change this gap markedly.", "The remaining notes are on the crystal's structure and ground state.", "Few compounds of Pa have been made, so a missing competing phase is likelier than usual.", "A partly filled 5f shell has several states in r²SCAN, and a calculation can end in one that is up to 0.1 eV per atom above the lowest, with another gap and another ranking of the magnetic orders.", "The ground state's moments on protactinium and neptunium are the spins alone, without the orbital moments that spin–orbit coupling brings. The real moments on protactinium and neptunium, and their order, may be quite different, or they may vanish.", "r²SCAN puts the filled 5f levels of protactinium and neptunium too high and the empty ones too low, so the real gap may be much wider than r²SCAN's.", "r²SCAN+rVV10 can choose the wrong magnetic order, or give one to a crystal that really has none."], "caution": "Some of these results are doubtful; see the notes after them.", "structure": {"cell": {"a": 7.335, "b": 12.687, "c": 8.019, "beta": 107.97}, "sites": [["Tl", "4g", 0, 0.1684, 0], ["Pa", "2c", 0, 0, 0.5], ["Np", "4h", 0, 0.3336, 0.5], ["Se", "4i", 0.2548, 0, 0.2909], ["Se", "8j", 0.2329, 0.1634, 0.7073]], "relaxed_in": "r²SCAN+rVV10", "starting_structure": "a calculated one from the Alexandria database"}, "values": {"band_gap_eV": 1.94, "gap_type": "indirect", "least_direct_gap_eV": 2.05, "band_gap_with_spin_orbit_eV": null}, "ground_state": {"method": "r²SCAN+rVV10", "program": "dft", "energy_above_hull_meV_per_atom": 35, "band_gap_eV": 0.68, "band_gap_with_spin_orbit_eV": 0.52, "magnetic_order": "antiferromagnetic", "kind_of_order_is_decided_in_this_method": false}, "notes_on_the_results": {"notes": ["HSE06's state is the lower of two that were found with the d or f orbitals filled differently, by 9 meV per atom.", "HSE06 with spin–orbit coupling isn't set up here for magnets. The change that the coupling makes in r²SCAN+rVV10 would leave a gap of 1.78 eV, but what it does to this partly filled shell there needn't hold in HSE06.", "The remaining notes are on the crystal's structure and ground state.", "The ground state's band edges weren't searched for again with spin–orbit coupling, so its gap with that may be too wide.", "A run with spin–orbit coupling can settle in several states, so it was started both afresh and from the saved density of a run without the coupling. The start from the density gives the values with the coupling, since it ended 116 meV per Pa or Np atom below the fresh start, which had a gap of 0.47 eV. The run without the coupling on the same k-mesh was started from the saved density too, since a fresh one doesn't reliably find the ground state. These starts can't rule out a still lower state. Each run that read the density was on the DFT code, and its time includes a repeat of the run that saved it."]}, "run_times": {"this_property": ["HSE06 single point with band energies, 2 runs (22 atoms, 12 k-points, bands at 6 k-points, spin-polarised): 26 to 47 min each on 32 vCPUs (Intel Xeon).", "PBEsol+U single point, 2 runs (22 atoms, 4 k-points, spin-polarised): 51 s to 11 min each on 4 vCPUs (Intel Xeon).", "PBEsol+U search for the lowest filling of the orbitals (22 atoms, 4 k-points, spin-polarised, light settings): 11 min on 4 vCPUs (Intel Xeon).", "Together these used 40 vCPU-hours."]}}